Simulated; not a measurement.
{"formula": "TlSrIO6", "space_group": "P-31c", "property": "spin–orbit splittings at the band edges", "method": {"name": "r²SCAN with spin–orbit coupling", "program": "dft", "known_error": "In our tests on 11 semiconductors with no atom heavier than tellurium, r²SCAN's split-off energies were typically 5% under the measured ones (in Carrier and Wei, arXiv:cond-mat/0403409), while its gaps are usually too narrow, and its spin splittings have had only one test against measurement (Sakano et al., arXiv:1205.3005)."}, "notes": ["The bands, and so the gap, were made self-consistent with spin–orbit coupling, with no atom moved.", "The crystal has an inversion, which with time reversal keeps every level twofold, so no band's spins are split.", "The remaining notes are on the crystal's structure and ground state.", "The gap in r²SCAN is typically 20 to 30% too narrow, by our tests."], "structure": {"cell": {"a": 5.546, "c": 10.319}, "sites": [["Tl", "2c", "1/3", "2/3", 0.25], ["Sr", "2b", 0, 0, 0], ["I", "2d", "2/3", "1/3", 0.25], ["O", "12i", 0.0495, 0.3942, 0.6442]], "relaxed_in": "r²SCAN", "starting_structure": "a guess, made by putting other elements into another crystal's structure, and relaxing or resizing it with learned potentials"}, "values": {"r²SCAN_gap_without_the_coupling_eV": 2.2, "r²SCAN_gap_with_the_coupling_eV": 2.2, "valence_top_at": "H", "conduction_bottom_at": "Γ", "valence_spin_splitting_meV": 0, "valence_spin_splitting_coefficient_α_eV_Å": 0, "conduction_spin_splitting_meV": 0, "conduction_spin_splitting_coefficient_α_eV_Å": 0}, "ground_state": {"method": "r²SCAN", "program": "dft", "energy_above_hull_meV_per_atom": 0, "magnetic_order": "none"}, "notes_on_the_results": {"notes": ["Without the coupling, neither edge is a threefold level that lies clear of the other bands, so no split-off energy is given."]}, "run_times": {"this_property": ["r²SCAN+SOC single point with band energies (18 atoms, 48 k-points, with a search for the band edges over many further k-points): 15 s on 16 vCPUs (Intel Xeon)."]}}